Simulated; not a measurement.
{"formula": "Mg2ZnCrN4", "space_group": "I-42m", "property": "electric field gradients and quadrupole couplings", "method": {"name": "r²SCAN", "program": "dft", "known_error": "In our tests on 74 crystals, 83 quadrupole couplings of various elements lay typically 10% from the measured ones, and within 25% four times in five, though small ones can be far off."}, "notes": ["The gradients are for atoms at rest. Vzz is the tensor's principal value of largest size. A coupling is the size of eQVzz/h, for the isotope's tabulated quadrupole moment Q (Stone, IAEA, INDC(NDS)-0833, 2021)."], "caution": "Some of these results are doubtful; see the notes after them.", "values": {"sites": {"Mg": {"Vzz_1e21_V_per_m2": -0.71, "asymmetry": 0.0, "isotope": "25Mg", "quadrupole_coupling_size_MHz": 3.4, "highest_NQR_line_MHz": 1.02}, "Zn": {"Vzz_1e21_V_per_m2": 4.88, "asymmetry": 0.0, "isotope": "67Zn", "quadrupole_coupling_size_MHz": 14.4, "highest_NQR_line_MHz": 4.32}, "Cr": {"Vzz_1e21_V_per_m2": 1.86, "asymmetry": 0.0, "isotope": "53Cr", "quadrupole_coupling_size_MHz": 6.74, "highest_NQR_line_MHz": 3.37}, "N": {"Vzz_1e21_V_per_m2": 1.88, "asymmetry": 0.92, "Vzz_axis": "at 44° to its shortest bond (to Cr)", "isotope": "14N", "quadrupole_coupling_size_MHz": 0.93, "highest_NQR_line_MHz": 0.912}}}, "structure": {"cell": {"a": 4.562, "c": 9.011}, "sites": [["Mg", "4d", 0, 0.5, 0.25], ["Zn", "2a", 0, 0, 0], ["Cr", "2b", 0, 0, 0.5], ["N", "8i", 0.221, 0.221, 0.3895]], "relaxed_in": "r²SCAN", "starting_structure": "a calculated one from the Alexandria database"}, "ground_state": {"method": "r²SCAN", "program": "dft", "energy_above_hull_meV_per_atom": 37, "magnetic_order": "none"}, "notes_on_the_results": {"notes": ["By Löwdin's projections, N's p orbital along the axis of Vzz holds 1.47 electrons, and the two across it 1.53 each on average. These counts move charge from anions to cations, so they compare only between sites with like neighbours, and to about 0.03 electron. In our tests an imbalance of under 0.2 electron followed the gradient poorly.", "Where the asymmetry is near 1, Vzz's sign and axis say little.", "The remaining notes are on the crystal's structure and ground state.", "At its size, the gap in r²SCAN is typically 20 to 40% too narrow, by our tests, and can be under half the real one."]}, "run_times": {"this_property": ["r²SCAN single point with electric field gradients (8 atoms, 400 k-points): 9 s on 4 vCPUs (AMD EPYC).", "r²SCAN single point (8 atoms, 400 k-points): 10 s on 4 vCPUs (AMD EPYC).", "Together these used 76 vCPU-seconds."]}}